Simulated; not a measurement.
{"formula": "Rb3NbBr8", "space_group": "P6_3mc", "property": "relaxed structure and formation energy", "method": {"name": "r²SCAN+rVV10", "program": "dft"}, "notes": ["A learned potential took the relaxation's first steps, and DFT finished it. No distortion of lower symmetry was looked for, except any that an order of spins or orbitals brings, so the crystal may be unstable against one.", "The hull is built from a list of measured and predicted phases of these elements, in the same method. Most of those were relaxed by a learned potential and then loosely by DFT, which in a few left the potential's cell as it was.", "In our tests the cohesive energies of 22 transition metals missed by 0.4 eV per atom on average, and a compound carries its elements' errors in proportion.", "A label such as Br1 counts that element's sites, in the structure's order.", "The formation energy is relative to bcc Rb, bcc Nb and solid Br₂.", "Our list of phases has no other structure of this formula, so none was compared."], "caution": "Some of these results are doubtful; see the notes after them.", "structure": {"cell": {"a": 10.082, "c": 9.329}, "sites": [["Rb", "6c", 0.1517, 0.8483, 0], ["Nb", "2b", "1/3", "2/3", 0.4493], ["Br", "2a", 0, 0, 0.2573], ["Br", "2b", "1/3", "2/3", 0.9502], ["Br", "6c", 0.2152, 0.7848, 0.6107], ["Br", "6c", 0.452, 0.548, 0.2978]], "relaxed_in": "r²SCAN+rVV10", "before_relaxation": {"source": "a calculated one from the Alexandria database", "space_group": "P6_3mc", "cell": {"a": 10.356, "c": 9.833}, "sites": [["Rb", "6c", 0.1517, 0.8483, 0], ["Nb", "2b", "1/3", "2/3", 0.4533], ["Br", "2a", 0, 0, 0.2625], ["Br", "2b", "1/3", "2/3", 0.9628], ["Br", "6c", 0.2173, 0.7827, 0.6086], ["Br", "6c", 0.4494, 0.5506, 0.3081]]}}, "values": {"formation_energy_eV_per_atom": -1.484, "energy_above_hull_meV_per_atom": 40, "cohesive_energy_eV_per_atom": 3.24, "band_gap_eV": 0.9, "gap_is_direct": true, "least_direct_gap_eV": 0.9, "density_g_per_cm3": 4.0, "volume_Å3_per_atom": 34.22, "magnetic_order": "none", "dimensions_of_bonding": 3, "is_polar": true, "nearest_neighbours_Å": {"Nb–Br": 2.51, "Rb–Br": 3.21}, "neighbours": {"Rb": "10 Br at 3.21 to 3.97 Å", "Nb": "6 Br (3 at 2.51 and 3 at 2.55 Å) [NbBr₆ octahedron]", "Br1": "6 Rb (3 at 3.48 and 3 at 3.58 Å)", "Br2": "3 Rb at 3.21 Å", "Br3": "1 Nb at 2.55 Å and 3 Rb (2 at 3.50 and 1 at 3.80 Å)", "Br4": "1 Nb at 2.51 Å and 4 Rb (2 at 3.94 and 2 at 3.97 Å)"}, "lowest_mixture_of_other_formulas": [{"formula": "RbNbBr6", "space_group": "C2/c", "share_of_atoms": 0.667, "formation_energy_eV_per_atom": -1.293, "structure_is_by_analogy": true}, {"formula": "RbBr", "space_group": "Pm-3m", "share_of_atoms": 0.333, "formation_energy_eV_per_atom": -1.985, "structure_is_from": "the Materials Project"}], "energy_above_that_mixture_meV_per_atom": 40}, "notes_on_the_results": {"notes": ["The RbBr in the mixture lies 3 meV per atom below its usual form, which is in space group Fm-3m (COD 9009737).", "No moments survive from a start with parallel spins.", "The band gap is direct, at Γ. The conduction bands are as low at M, to within 0.01 eV.", "At its size, the gap in r²SCAN+rVV10 is typically 20 to 40% too narrow, by our tests, and can be under half the real one."], "on_the_method": {"known_error": "On compounds with a large volume per atom in our tests, it missed measured formation enthalpies by 0.06 eV per atom and volumes by 1.7% on average. Its competing phases and elements may have used any of our builds. Put on one zero, their energies agreed within 0.13 meV per atom in nine of ten, but about one magnetic run in fifty ended in another state."}}, "run_times": {"relaxation_and_ground_state": ["The learned potential PET-MAD, first guess at the structure, which DFT may not use (24 atoms): 12 s on 4 vCPUs (Intel Xeon).", "r²SCAN+rVV10 single point, 2 runs (24 atoms): 16 s (4×4×4 k-mesh) and 23 s (3×3×3 k-mesh, spin-polarised) on 16 vCPUs (Intel Xeon).", "r²SCAN+rVV10 relaxation (24 atoms, 3×3×3 k-mesh, 7 steps): 24 s on 16 vCPUs (Intel Xeon).", "r²SCAN+rVV10 single point with band energies, 3 runs (24 atoms, 36 k-points): from 19 s (bands at 18 k-points) to 28 s (bands at 36 k-points) on 16 vCPUs (Intel Xeon), summing to 68 s.", "Together these used 36 vCPU-minutes."]}}